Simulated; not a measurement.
{"formula": "Li4NiMn3(PO4)4", "space_group": "Pm", "property": "Bader charges", "method": {"name": "r²SCAN+U (U = 2.4 eV on Ni and 1.7 eV on Mn), with Bader's analysis of the density", "program": "our DFT code", "known_error": "In our tests on over 100 crystals, our DFT code's and VASP's mean charges of an element differed by 0.01 e in the median, and by about 0.3 e at most, in perchlorates, where our DFT code's match a calculation with all the electrons."}, "notes": ["A Bader charge is not an oxidation state: in a salt it's usually smaller, and in an alloy it also counts how the atoms share the space.", "Our own script averages the atoms' charges, and gives any maximum of the density on a bond between two like atoms of a non-metal or metalloid to those atoms.", "The remaining notes are on the crystal's structure and ground state.", "In our tests on oxides, the gap in r²SCAN with a U missed measured ones by 0.5 eV on average, and was about as often too wide as too narrow.", "r²SCAN+U can choose the wrong magnetic order, or give one to a crystal that really has none."], "structure": {"cell": {"a": 4.717, "b": 6.044, "c": 10.341, "beta": 90.01}, "sites": [["Li", "2c", 0, 0.2511, 0], ["Li", "2c", 0.4984, 0.2489, 0.5083], ["Ni", "1a", 0.0226, 0, 0.7258], ["Mn", "1a", 0.4758, 0, 0.2251], ["Mn", "1b", 0.5281, 0.5, 0.7818], ["Mn", "1b", 0.9708, 0.5, 0.2863], ["P", "1a", 0.5926, 0, 0.9055], ["P", "1a", 0.9127, 0, 0.419], ["P", "1b", 0.0865, 0.5, 0.5962], ["P", "1b", 0.4094, 0.5, 0.0944], ["O", "1a", 0.2352, 0, 0.4129], ["O", "1a", 0.2693, 0, 0.8983], ["O", "1a", 0.7076, 0, 0.045], ["O", "1a", 0.7924, 0, 0.5579], ["O", "1b", 0.2155, 0.5, 0.4591], ["O", "1b", 0.2867, 0.5, 0.9562], ["O", "1b", 0.7325, 0.5, 0.0976], ["O", "1b", 0.7636, 0.5, 0.5968], ["O", "2c", 0.2167, 0.295, 0.6663], ["O", "2c", 0.2764, 0.2969, 0.1641], ["O", "2c", 0.7331, 0.2012, 0.8364], ["O", "2c", 0.7771, 0.2017, 0.3484]], "relaxed_in": "r²SCAN+U (U = 2.4 eV on Ni and 1.7 eV on Mn)", "starting_structure": "a calculated one from the Materials Project"}, "values": {"mean_charges_e": {"Li": 0.91, "Ni": 1.42, "Mn": 1.6, "P": 3.86, "O": -1.58}, "mean_basin_volumes_Å3": {"Li": 3.1, "Ni": 9.5, "Mn": 10.3, "P": 2.8, "O": 14.4}}, "ground_state": {"method": "r²SCAN+U", "program": "our DFT code", "energy_above_hull_meV_per_atom": 3, "magnetic_order": "ferrimagnetic"}, "run_times": {"this_property": ["Our DFT code, r²SCAN+U single point with Bader charges (28 atoms, 120 k-points, spin-polarised): 1.9 min on 16 vCPUs (Intel Xeon)."]}}